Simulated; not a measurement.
{"formula": "BiVO4", "space_group": "I4_1/amd", "property": "point defect", "of": {"defect": "Pb on Bi's site"}, "method": {"name": "DD-RSH-CAM supercell at one k-point, with the atoms held where r²SCAN left them after a search in PBEsol, and corrected for its size", "program": "VASP 6.6.1, with our DFT code for the band gap and the permittivities, and pydefect 0.10.1 for the correction", "known_error": "Four deep acceptors' levels were 0.4 to 1.2 eV deeper than measured."}, "notes": ["Charges from +1 to −1 were calculated, in a supercell of 48 atoms whose images lie 9.7 Å apart. There, at one mean-value k-point, away from Γ, VASP relaxed nine defect structures with PBEsol, and then, with r²SCAN, the best at each charge that the defect held. A relaxation stops, often at its first step in the second functional, once it is predicted to gain under 4 meV more in the first or 8 meV in the second, and that gain is counted. One that runs out of steps may have up to 50 meV left. The size correction (after Kumagai and Oba) uses a static permittivity of 49 to 52 by axis.", "Spin–orbit coupling is left out, and could move a level in the 6p shell of Pb by half an eV or more, though hardly one in its 6s shell.", "Only the nearest neighbours are listed, so longer bonds may be left out.", "The remaining notes are on the crystal's structure and ground state.", "With spin–orbit coupling a gap in r²SCAN is usually too narrow, so it needn't be nearer the real one than the gap without."], "caution": "Some of these results are doubtful; see the notes after them.", "values": {"host_band_gap_eV": 4.68, "stable_charges": [1, -1], "transition_levels": [{"charges": "+1/-1", "above_valence_band_eV": 1.37, "below_conduction_band_eV": 3.31}]}, "structure": {"origin_choice": 2, "cell": {"a": 7.303, "c": 6.441}, "sites": [["Bi", "4a", 0, 0.75, 0.125], ["V", "4b", 0, 0.25, 0.375], ["O", "16h", 0, 0.0689, 0.2059]], "relaxed_in": "r²SCAN", "starting_structure": "a measured one from the Crystallography Open Database"}, "ground_state": {"method": "r²SCAN", "program": "our DFT code", "energy_above_hull_meV_per_atom": 0, "magnetic_order": "none"}, "notes_on_the_results": {"notes": ["VASP then ran DD-RSH-CAM on four of the defect's structures and on the perfect cell, with the atoms held. Those are the states that were stable in r²SCAN or might become so, and the hybrid hasn't tested any other charge. The valence-band top is the perfect cell's highest level, moved by r²SCAN's step from its k-point to the true top, and the gap of 4.7 eV is DD-RSH-CAM's by our DFT code. These values leave out spin–orbit coupling, which narrows the ground state's gap by 0.20 eV. DD-RSH-CAM's share of exact exchange falls from 100% at short range to 19% at long range, which is the inverse of the crystal's electronic permittivity, and is half way between at 0.4 Å. Where a band edge is made of d levels whose shell isn't full, DD-RSH-CAM's gap can be far too wide: by 1 to 3 eV in the monoxides from MnO to NiO (Liu et al., 2020, J. Phys.: Condens. Matter 32, 015502). In our tests it is 0.7 eV too wide in TiO₂, whose shell is empty, and in LiCoO₂, whose cobalt has no moment, it is 6.5 eV where HSE06 gives 4.2.", "As the Fermi level rises through the gap, the defect's charge goes from +1 to −1. (+1/−1) lies 1.37 eV above the valence-band top and 3.31 eV below the conduction-band bottom. It takes more than one electron at once (negative U), and there the charge 0 lies 0.18 eV higher.", "Counting from the valence-band top, the study from r²SCAN's energies, in HSE06's gap of 3.7 eV, has (+1/−1) at 1.00 eV. That puts (+1/−1) 2.74 eV below HSE06's conduction-band bottom.", "At a charge of −1, it has 8 O at 2.46 to 2.60 Å, where Bi had 8 O at 2.39 to 2.51 Å. At a charge of +1, it has 8 O at 2.23 to 2.55 Å, where Bi had 8 O at 2.39 to 2.51 Å.", "At a charge of +1, DD-RSH-CAM leaves a force of 0.9 eV/Å, net of any in the perfect cell, on an atom, so that state might gain up to some tenths of an eV by relaxing.", "Another form of this crystal is 1 meV per atom lower, so this one may be unstable to a distortion that this supercell can't hold.", "The remaining notes are on the crystal's structure and ground state.", "Without spin–orbit coupling, a wide gap in r²SCAN of an oxide of Bi is typically within about 10% of the measured edge of absorption."]}, "run_times": {"this_property": ["Our DFT code, r²SCAN DFPT permittivity and Born charges with their ground state (12 atoms, 5×5×5 k-mesh, further k-points of its own for the field's response): 11 s on 16 vCPUs (AMD EPYC).", "Our DFT code, RPA@r²SCAN dielectric matrix at one q-point with its ground state (12 atoms, 4 k-points, 717 empty bands, 150 eV screening cutoff): 14 s on 16 vCPUs (AMD EPYC).", "Our DFT code, DD-RSH-CAM single point (12 atoms, 4×4×4 k-mesh): 27 s on 16 vCPUs (AMD EPYC).", "Our DFT code, DD-RSH-CAM's screened stand-in single point with band energies (12 atoms, 4×4×4 k-mesh, bands at 3 k-points): 51 s on 16 vCPUs (AMD EPYC).", "Our DFT code, r²SCAN single point (12 atoms, 4×4×4 k-mesh): 8 s on 4 vCPUs (AMD EPYC).", "Our DFT code, HSE06 single point with band energies (12 atoms, 4×4×4 k-mesh, bands at 3 k-points): 38 s on 16 vCPUs (AMD EPYC).", "Our DFT code, r²SCAN single point with band energies (12 atoms, 5×5×5 k-mesh, bands at 4 k-points): 7 s on 4 vCPUs (AMD EPYC).", "Our DFT code, r²SCAN DFPT Γ-point phonons, permittivity and Born charges with their ground state (12 atoms, 5×5×5 k-mesh, further k-points of its own for the field's response): 34 s on 16 vCPUs (AMD EPYC).", "pydefect, finite-size charge corrections, 14 runs: 2 to 3 s each on 4 vCPUs, summing to 31 s.", "Its runs, timed or not, include those on the perfect crystal, and the semilocal search for the defect's structures."]}}